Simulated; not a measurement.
{"step": "SiCl2F* → SiCl2* + F*", "face": "hexagonal MoSi₂(10-11)", "about": "Part of a network of reactions for the thermal atomic layer deposition of MoSi2 on itself. The slab was cut from the crystal at rev-vdW-DF2's lattice (a = 4.612, c = 6.600 Å), and is 6.8 Å thick, with its lowest 45% of atoms held and Si outermost. In rev-vdW-DF2 it had the lowest surface energy, by only 0.7%, of 24 endings of 6 low-index faces that aren't polar, each in its smallest cell, at chemical potentials midway between those of the film's equilibria with its two neighbouring solids. In rev-vdW-DF2's tests of this slab with Cl, CO and an adatom, a finer k-mesh than the energies' moved an energy of adsorption by up to 0.02 eV (1.5%), a wider cell (where the site was the same) by 0.02 eV (1.3%), and more held layers by 0.03 eV (2.0%), where the percentages are of those energies' mean size. The solid MoSi2 of a cycle's reactions is the usual form, against which this one's static energy is +0.028 eV an atom in rev-vdW-DF2. The film is taken to be this form of the crystal, though it may grow in another, or be amorphous.", "method": "Plane-wave PAW DFT in our DFT code. rev-vdW-DF2 made the structures and vibrations, from starts that learned potentials proposed, and r²SCAN+rVV10, optB88-vdW and RPBE are single points on those structures. optB88-vdW is close kin to rev-vdW-DF2, so their agreement shows little, and RPBE has no dispersion, so it binds large fragments too weakly. A star marks what is adsorbed. Each fragment is alone in its cell on a clean face, where a film that grows is crowded and rough. Energies are electronic, with no zero-point energy unless they say so. The slab is Mo18Si42, with its lowest 27 atoms held, in a cell of 1.07 nm² by 22.5 Å, with a dipole correction. Its k-mesh is 2×2 shifted for structures and 3×3 for energies, which are extrapolated from a Gaussian smearing of 0.2 eV. Each energy had a search for lower electronic states. rev-vdW-DF2's also tested for a magnet, and the other methods have spin only where it found one. Wavenumbers are with the slab held still, so by the reduced mass the stretch of a bond to one of its atoms is too low, by up to about half where that atom is much the lighter. Reactants and products are each at their lowest found, and apart, from runs that aren't among those timed here. Atoms count as bonded within 1.22 times the sum of their covalent radii plus 0.1 Å, and hollows of different stacking aren't told apart.", "search": "The learned potential PET-MAD began 18 scans and 40 guesses with the bonds half made, and refined the lowest, which it also tried at 24 other places. Another learned potential climbed from 32 copies of the lowest tops. DFT tried 1 of the lowest paths, and a lower one may exist. Moves between sites and conformers are taken to be faster than the step. One calculator jumped between all these structures, which is the likely cause of any warning on its trajectory's energy.", "known_errors": ["Against 15 barriers of small molecules on Ru, Rh, Ir and NiAl, derived from measurements (three are those of functionals that match molecular beams, one of them RPBE), the mean absolute error was 0.41 eV (46% of the mean size) in rev-vdW-DF2, 0.50 (55%) in r²SCAN+rVV10, 0.35 (39%) in optB88-vdW and 0.16 (18%) in RPBE. On average rev-vdW-DF2 put the 7 from the gas 0.56 eV (77%) too low, the 5 splittings on the surface 0.29 eV (31%) too low and the 3 recombinations 0.28 eV (22%) too high. In rev-vdW-DF2, 29 differences between them of over 0.2 eV (0.87 on average) were 58% off, and 86% had the right sign. So rev-vdW-DF2 missed our pass mark (0.2 eV and 25%, with differences under 50% off and 85% right in sign). RPBE met it. Trends between faces are barely tested. No measured case had a halogen, a precursor or a large ligand, or was on Mo or a silicide.", "A random 162 steps were searched again on PET-MAD alone, about three times as hard and from another seed. In rev-vdW-DF2 its top was over 0.1 eV lower (about 14% of a typical barrier) in 24, and that much higher in 11. Only 10 of the lower ones were converged saddles that lead to the products, and those were at most 0.5 eV lower.", "As a test of the program alone, VASP made r²SCAN+rVV10 single points on the same structures for 1099 steps of smaller fragments without spin. Its barriers differed from our DFT code's by a mean 0.004 eV (0.6% of their mean size), and by at most 0.03."], "outcome": "The top is a saddle that was converged on DFT's forces, with a negative curvature along its mode. DFT relaxations from its two sides gave the structures before and after it. Those could stop at 0.05 eV/Å, so either may be a shelf and no true minimum.", "top_above_the_reactants_eV": {"rev-vdW-DF2": 0.05, "r²SCAN+rVV10": 0.04, "optB88-vdW": 0.08, "RPBE": 0.09, "range": "0.05 eV, of values near zero (0.04 eV without RPBE)"}, "reaction_energy_eV": {"rev-vdW-DF2": -0.24, "r²SCAN+rVV10": -0.27, "optB88-vdW": -0.27, "RPBE": -0.27, "range": "0.03 eV, 11% of their mean size (0.03 eV without RPBE)", "signs": "agree"}, "rates": {"about": "By transition-state theory, at kT/h over the highest in free energy of the top and the two sides, with no tunnelling, diffusion or count of equivalent paths. Where two fragments meet, a constant is per site, and is to be multiplied by both coverages. The adsorbate's atoms vibrate harmonically on a rigid slab, with imaginary modes and those under 50 cm⁻¹ raised to that, which understates the entropy of what is loosely bound.", "°C": [200, 300, 400], "forward": {"rev-vdW-DF2_zero_point_change_to_the_top_eV": -0.02, "rev-vdW-DF2_prefactor_over_the_top_at_300_°C_per_s": "1.9e+12", "log10_rate_constant_per_s": {"rev-vdW-DF2": [11.9, 12.0, 12.1], "r²SCAN+rVV10": [12.1, 12.1, 12.2], "optB88-vdW": [11.6, 11.8, 11.9], "RPBE": [11.5, 11.7, 11.8], "range": [0.6, 0.4, 0.4], "range_without_RPBE": [0.5, 0.3, 0.3]}}, "backward": {"rev-vdW-DF2_zero_point_change_to_the_top_eV": -0.01, "rev-vdW-DF2_prefactor_over_the_top_at_300_°C_per_s": "2.3e+12", "log10_rate_constant_per_s": {"rev-vdW-DF2": [9.3, 9.9, 10.3], "r²SCAN+rVV10": [9.2, 9.7, 10.1], "optB88-vdW": [8.8, 9.4, 9.9], "RPBE": [8.7, 9.4, 9.8], "range": [0.6, 0.5, 0.5], "range_without_RPBE": [0.5, 0.5, 0.4]}}}, "in_rev-vdW-DF2": {"apart": {"SiCl2F*": "Si to 1 Mo", "SiCl2*": "Si to 1 Mo and 1 Si", "F*": "F to 1 Si"}, "along_the_path": {"before": {"eV_against_the_top_on_the_structures_mesh": -0.05, "parting_F1–Si2_Å": 1.65, "bonded": "Si to 1 Mo"}, "top": {"eV_against_the_top_on_the_structures_mesh": 0.0, "parting_F1–Si2_Å": 1.99, "bonded": "F to 1 Si; Si to 1 Mo and 2 Si"}, "after": {"eV_against_the_top_on_the_structures_mesh": -0.38, "parting_F1–Si2_Å": 3.24, "bonded": "F to 1 Si; Si to 1 Mo and 1 Si"}}, "at_the_top": {"bonds_to_the_slab_Å": {"F1–Si(s)": [1.83], "Si2–Mo(s)": [2.46], "Si2–Si(s)": [2.79, 2.88]}, "own_bonds_Å": {"F1–Si2": 1.99, "Si2–Cl3": 2.1, "Si2–Cl4": 2.07}, "bader_charge_e": -0.69, "bader_charges_e": {"F1": -0.9, "Si2": 1.65, "Cl3": -0.73, "Cl4": -0.72}, "work_function_eV": {"clean": 5.07, "with_it": 5.3}, "d_band_centre_of_the_bonded_atoms_when_clean_eV": -0.1, "largest_move_of_a_slab_atom_Å": 0.18, "wavenumbers_cm-1": "78i 52 71 83 127 140 214 222 261 418 477 521", "structure_Å": "F1 0.00 0.00 1.26; Si2 -1.98 -0.13 1.22; Cl3 -1.93 -1.99 2.18; Cl4 -2.36 1.12 2.83; Si(s) 0.18 -0.26 -0.54; Mo(s) -2.28 0.43 -1.16; Si(s) -4.48 -0.91 0.01"}}, "run_times": ["a search for a fragment's poses with the learned potential PET-MAD (64 atoms): 383 s on 16 vCPUs (AMD EPYC).", "a search for a step's saddles with the learned potential PET-MAD (64 atoms): 658 s on 16 vCPUs (AMD EPYC).", "rev-vdW-DF2 search for a saddle and its ends in our DFT code, with the learned potential PET-MAD choosing the steps (64 atoms): 226 s on 16 vCPUs (AMD EPYC).", "rev-vdW-DF2 relaxation of a slab in our DFT code (60 atoms): 35 s on 16 vCPUs (Intel Xeon).", "rev-vdW-DF2 single point on a slab in our DFT code, with a search for lower electronic states, 3 runs (60 to 64 atoms): 17 to 227 s each on 16 vCPUs (AMD EPYC, Intel Xeon).", "r²SCAN+rVV10 single point on a slab in our DFT code, with a search for lower electronic states, 2 runs (60 to 64 atoms): 61 to 188 s each on 16 vCPUs (AMD EPYC, Intel Xeon).", "optB88-vdW single point on a slab in our DFT code, with a search for lower electronic states, 2 runs (60 to 64 atoms): 30 to 101 s each on 16 vCPUs (AMD EPYC, Intel Xeon).", "RPBE single point on a slab in our DFT code, with a search for lower electronic states, 2 runs (60 to 64 atoms): 16 to 34 s each on 16 vCPUs (AMD EPYC, Intel Xeon).", "searches for saddles and their ends with a learned potential, and not DFT (64 atoms): 12 s on one shared H100.", "rev-vdW-DF2 force constants of an adsorbate by finite differences in our DFT code (64 atoms): 592 s on 16 vCPUs (Intel Xeon)."]}